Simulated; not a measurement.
{"formula": "CoF2", "space_group": "P4_2/mnm", "property": "electronic permittivity and Born charges", "method": {"name": "HSE06 perturbation theory, with the ions held, on the structure from r²SCAN+U (U = 2.3 eV on Co), in its magnetic order", "program": "dft", "known_error": "In our tests of HSE06 on 15 magnetic insulators, beside four in which it gave no value or didn't finish, the electronic permittivity was typically 6% from the measured one, and no crystal's mean error was much over 10%, except in two compounds of Eu, whose values were 20 and 51% too high."}, "notes": ["The indices and the reflectance, at normal incidence, hold well below the gap and above the vibrations, and the polarisability is by Clausius and Mossotti's relation. A single permittivity is a mean over directions, and the single index and the reflectance follow from the mean electronic permittivity. The principal indices are listed lowest first, and the birefringence is their spread.", "Tensors have x along a and y in the plane of a and b, and a Born tensor is that of the atom at its site's listed position, with a row for each direction of the field.", "The structure's stability wasn't tested in HSE06.", "The remaining notes are on the crystal's structure and ground state.", "In our tests on five chlorides and bromides, the gap in r²SCAN with a U was up to 1.5 eV too narrow. We have tested no fluoride, whose gap may be several eV too narrow.", "r²SCAN+U can choose the wrong magnetic order, or give one to a crystal that really has none."], "structure": {"cell": {"a": 4.69, "c": 3.189}, "sites": [["Co", "2a", 0, 0, 0], ["F", "4f", 0.3043, 0.3043, 0]], "relaxed_in": "r²SCAN+U (U = 2.3 eV on Co)", "starting_structure": "a measured one from the Crystallography Open Database"}, "values": {"electronic_permittivity": 2.41, "refractive_index": 1.55, "principal_refractive_indices": [1.544, 1.544, 1.568], "birefringence": 0.025, "reflectance_below_the_gap": 0.047, "electronic_polarisability_Å3_per_formula_unit": 2.67, "electronic_permittivity_tensor": [[2.38, 0, 0], [0, 2.38, 0], [0, 0, 2.46]], "born_charges_e": [{"site": "Co", "mean": 2.24, "tensor": [[2.2, 0.19, 0], [0.19, 2.2, 0], [0, 0, 2.33]]}, {"site": "F", "mean": -1.12, "tensor": [[-1.1, -0.43, 0], [-0.43, -1.1, 0], [0, 0, -1.17]]}]}, "measured": ["The measured electronic permittivity is 2.25, in the basal plane, at room temperature, by infrared reflectivity, on a single crystal (Dubrovin et al., arXiv:2406.15574, 2024).", "Measured: electronic permittivity 2.25 (rutile, single crystal, in the basal plane, 300 K, infrared reflectivity).", "Measured: refractive index 1.547 (at 589 nm, along c).", "Measured: refractive index 1.524 (at 589 nm, middle principal value).", "Measured: refractive index 1.52 (at 589 nm, in the basal plane)."], "ground_state": {"method": "r²SCAN+U", "program": "dft", "energy_above_hull_meV_per_atom": 0, "magnetic_order": "antiferromagnetic"}, "run_times": {"this_property": ["HSE06 single point (6 atoms, 45 k-points, spin-polarised): 16 s on 16 vCPUs (AMD EPYC).", "HSE06 DFPT permittivity and Born charges with their ground state (6 atoms, 45 k-points, 96-point k-mesh for the field's response in a reduced basis, 36-point k-mesh for the exact exchange in that response, spin-polarised): 8.4 min on 16 vCPUs (AMD EPYC).", "Together these used 2.3 vCPU-hours."]}}